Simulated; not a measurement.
{"formula": "CoNi2CuAl4", "space_group": "R-3m", "property": "plasma frequency and Fermi velocity", "method": {"name": "r²SCAN", "program": "The DFT code and BoltzTraP2 26.3.1", "known_error": "In our tests on 28 metals, its plasma frequencies missed the measured ones by 13% in the median and were mostly too high, most of all in the magnets Fe and FeSn, at 1.7 and 2.6 times the measured."}, "notes": ["BoltzTraP2 interpolated the bands from 2475 irreducible k-points. The sums over the Fermi surface are at 300 K, without spin–orbit coupling. The plasma frequency is Drude's, unscreened. All electrons are taken to have one mean free path λ, which isn't calculated. Correlations that make electrons heavier are left out.", "These are the figures of the magnetic order that is given, and can change much with that order.", "The remaining notes are on the crystal's structure and ground state.", "r²SCAN puts the magnetic metals Cr, Fe and Co too low in energy beside many of their compounds, so one that has been made can seem unstable, most of all where that element is among its competing phases.", "r²SCAN can give a metal moments that are too large, or that the real one lacks, and can choose the wrong order."], "structure": {"cell": {"a": 4.071, "c": 19.995}, "sites": [["Co", "3a", 0, 0, 0], ["Ni", "6c", 0, 0, 0.2509], ["Cu", "3b", 0, 0, 0.5], ["Al", "6c", 0, 0, 0.1231], ["Al", "6c", 0, 0, 0.3733]], "relaxed_in": "r²SCAN", "starting_structure": "a calculated one from the Alexandria database"}, "values": {"plasma_frequency_eV": 4.76, "rms_fermi_velocity_1e5_m_per_s": 6.59, "resistivity_times_mean_free_path_1e-16_ohm_m2": 15.0, "lowest_plasma_frequency_eV": 3.2, "highest_plasma_frequency_eV": 5.37, "resistivity_times_mean_free_path_along_best_axis_1e-16_ohm_m2": 11.5, "resistivity_times_mean_free_path_along_worst_axis_1e-16_ohm_m2": 37.6}, "ground_state": {"method": "r²SCAN", "program": "dft", "energy_above_hull_meV_per_atom": 15, "magnetic_order": "antiferromagnetic"}, "notes_on_the_results": {"notes": ["The plasma frequency is 5.37 eV in the ab plane and 3.20 along c, with a root mean square of 4.76. On their own k-mesh, these sums have 0.24 states per eV and atom at the Fermi level.", "The resistivity times λ is 11.5 × 10⁻¹⁶ Ω m² in the ab plane and 37.6 along c, with a harmonic mean of 15.0."]}, "run_times": {"this_property": ["r²SCAN single point with band energies, 15 runs (16 atoms, 432 k-points, spin-polarised): from 16 s (bands at 49 k-points) to 50 s (bands at 320 k-points) on 16 vCPUs (AMD EPYC), summing to 8.7 min.", "BoltzTraP2, band interpolation and Boltzmann transport, 5 runs (16 atoms, 18 bands): from 8 s (49 irreducible k-points) to 64 s (2,475 irreducible k-points) on 4 vCPUs (AMD EPYC), summing to 1.9 min.", "Together these used 2.4 vCPU-hours."]}}